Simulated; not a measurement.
{"material": "AgTaO₃/LaAl₀.₇₅Sc₀.₂₅O₃ on SrTiO₃(001)", "family": "junctions of perovskite oxides", "design": {"substrate": "SrTiO3", "face": "001", "first": "AgTaO3", "second": "LaAl0.75Sc0.25O3"}, "junction": "AgTaO₃/LaAl₀.₇₅Sc₀.₂₅O₃ on SrTiO₃(001)", "structure": "perovskite", "substrate": "SrTiO₃", "face": "(001)", "method": {"program": "dft", "version": "0.2.0 for most permittivities and relaxations of superlattices", "settings": "PAW at 520 eV. Each layer is relaxed in r²SCAN as a strained bulk crystal. Its band edges are those of a dielectric-dependent hybrid, which is PBE0 with its share of exact exchange set once to the inverse of the layer's electronic permittivity in r²SCAN. r²SCAN adds the shifts from a finer k-mesh and from spin–orbit coupling. The potentials at the atoms of an r²SCAN superlattice line up the two layers, whose middles are held while the interfaces relax, and the barriers are the mean of its two interfaces'."}, "check_against_measurements": {"summary": "The barrier for holes was compared with five measured junctions (Schafranek et al., 2011; Treske et al., 2015; Baniecki et al., 2017; Kim et al., 2019; Hoffmann et al., 2026), which are too few for a verdict. Two of the five are photoemission values that their authors think 0.3 and 0.4 eV too small, and two more junctions were left out since laboratories disagree. Its mean error was 0.58 eV in a value, more than the measured values' mean size of 0.34 eV, and 0.43 eV in a change between two junctions, which beats predicting no change (0.73 eV) only through one of the five. Two barriers calculated as 1.1 eV were measured as 0.16 and 0.30 eV, and one calculated as −0.54 eV as 0.15 eV. HSE06, which hadn't been chosen beforehand, did better on the same five, with 0.37 eV in a value and 0.16 eV in a change. The barrier for electrons did worse than predicting no change, with a mean error of 1.2 eV on six junctions, whose values were derived from valence offsets and gaps, or from tunnelling fits that their authors call underestimates (Kim et al., 2017 and 2019; Cho et al., 2021). Alloys and the gaps are unchecked.", "properties": {"barrier for holes": {"bar": "missed, with too few cases, an error in a change of 0.43 eV, against a bar of 0.35 and 0.73 for predicting no change, and an error in a value of 0.58 eV, against a bar of 0.17", "least_change_taken_as_resolved": "0.75 eV"}}, "failed": {"barrier for electrons": "an error in a change of 0.83 eV, against a bar of 0.13 and 0.27 for predicting no change"}}, "warnings": "An alloy is one small ordered cell, the interfaces are undoped, and the atoms don't vibrate. Whether a layer could be grown, or would relax its strain, separate or take another structure, is untested. Each bulk layer keeps a centre of inversion, so a ferroelectric is calculated unpolarised. The superlattice's free planes can polarise. In five junctions with a titanate, barring their moves in the plane changed the r²SCAN line-up by up to 0.05 eV. Relaxed in the DFT code's r²SCAN, eleven alloys' lattice constants lay from 0.1% below to 0.8% above the interpolated ones, so an alloy's strains can be out by that much. Two B cations in equal amounts are in rock-salt order, whose gap may be far from a random alloy's. The layers share an AO plane at one interface and a BO₂ plane at the other, and the barriers are the mean of the two. Those planes leave no charge even where the cations' valences differ, so any electron gas is left out.", "definitions": "The barrier for electrons is the second layer's conduction edge less the first's, and that for holes is the first's valence edge less the second's. Of the four methods, the last is the result, and the only one that the check against measurements speaks of. The substrate only sets the lattice in the plane. Strain is positive under tension, against a lattice that in an alloy is interpolated linearly between calculated ones.", "barriers_from_the_first_layer_into_the_second_eV": {"r²SCAN": {"electrons": 2.082, "holes": 0.197}, "HSE06": {"electrons": 2.076, "holes": 0.121}, "dielectric-dependent hybrid": {"electrons": 2.223, "holes": 0.479}, "that hybrid with spin–orbit coupling": {"electrons": 2.245, "holes": 0.585}}, "calculated_alignment": "straddling (type I)", "layers": [{"material": "AgTaO₃", "is_an_ordered_model_of_an_alloy": false, "strains_along_the_cell_vectors_in_the_plane_percent": [-0.54, -0.54], "principal_strains_in_the_plane_percent": [-0.54, -0.54], "strain_along_the_growth_percent": 0.44, "mean_bonds_A": {"Ta–O": 1.987}, "mean_B_O_B_angles_degrees": {"in the plane": 159.7, "across the plane": 163.9}, "electronic_permittivity_r2scan": 5.94, "share_of_exact_exchange": 0.168, "orbitals_of_the_edges_r2scan": {"valence": {"O 2p": 0.431, "Ag 4d": 0.563}, "conduction": {"Ta 5d": 1.0}}, "gap_eV": {"r²SCAN": 2.304, "HSE06": 3.408, "dielectric-dependent hybrid": 3.41, "that hybrid with spin–orbit coupling": 3.285}, "structure_before_relaxing_A": {"symbols": ["O", "O", "O", "O", "O", "O", "O", "O", "O", "O", "O", "O", "Ta", "Ta", "Ta", "Ta", "Ag", "Ag", "Ag", "Ag"], "cell": [[5.524, 0.0, 0.0], [0.0, 5.524, 0.0], [0.0, 0.0, 7.879565]], "positions": [[1.2429, 1.5191, -0.197003], [4.0049, 1.2429, 0.197003], [1.5191, 4.2811, -0.197003], [4.2811, 4.0049, 0.197003], [0.276181, 0.0, 1.969891], [2.485819, 2.762, 1.969891], [1.5191, 1.2429, 4.136785], [4.2811, 1.5191, 3.74278], [1.2429, 4.0049, 4.136785], [4.0049, 4.2811, 3.74278], [-0.276181, 0.0, 5.909673], [3.038181, 2.762, 5.909673], [0.0, 0.0, 0.0], [2.762, 2.762, 0.0], [0.0, 0.0, 3.939782], [2.762, 2.762, 3.939782], [2.762, 0.0, 1.969891], [0.0, 2.762, 1.969891], [2.762, 0.0, 5.909673], [0.0, 2.762, 5.909673]]}, "structure_after_relaxing_A": {"symbols": ["O", "O", "O", "O", "O", "O", "O", "O", "O", "O", "O", "O", "Ta", "Ta", "Ta", "Ta", "Ag", "Ag", "Ag", "Ag"], "cell": [[5.524, 0.0, 0.0], [0.0, 5.524, 0.0], [0.0, 0.136939, 7.888269]], "positions": [[1.178247, 1.719462, 7.688302], [3.940247, 1.179477, 0.199967], [1.583753, 4.481462, 7.688302], [4.345753, 3.941477, 0.199967], [0.27963, 0.034235, 1.972067], [2.48237, 2.796235, 1.972067], [1.583753, 1.247947, 4.144102], [4.345753, 1.650993, 3.744168], [1.178247, 4.009947, 4.144102], [3.940247, 4.412993, 3.744168], [5.24437, 0.102704, 5.916202], [3.04163, 2.864704, 5.916202], [0.0, 0.0, 0.0], [2.762, 2.762, 0.0], [0.0, 0.06847, 3.944135], [2.762, 2.83047, 3.944135], [2.748372, 0.034235, 1.972067], [0.013628, 2.796235, 1.972067], [2.775628, 0.102704, 5.916202], [-0.013628, 2.864704, 5.916202]]}}, {"material": "LaAl₀.₇₅Sc₀.₂₅O₃", "is_an_ordered_model_of_an_alloy": true, "strains_along_the_cell_vectors_in_the_plane_percent": [1.26, 1.26], "principal_strains_in_the_plane_percent": [1.26, 1.26], "strain_along_the_growth_percent": -0.69, "mean_bonds_A": {"Al–O": 1.93, "Sc–O": 2.064}, "mean_B_O_B_angles_degrees": {"in the plane": 162.9, "across the plane": 162.8}, "electronic_permittivity_r2scan": 4.47, "share_of_exact_exchange": 0.223, "orbitals_of_the_edges_r2scan": {"valence": {"O 2p": 0.933, "La 5p": 0.009, "La 5d": 0.043, "La 4f": 0.01}, "conduction": {"O 2s": 0.04, "O 2p": 0.048, "La 5d": 0.674, "La 4f": 0.231}}, "gap_eV": {"r²SCAN": 4.583, "HSE06": 5.605, "dielectric-dependent hybrid": 6.112, "that hybrid with spin–orbit coupling": 6.115}, "structure_before_relaxing_A": {"symbols": ["O", "O", "O", "O", "O", "O", "O", "O", "O", "O", "O", "O", "Al", "Al", "Al", "Sc", "La", "La", "La", "La"], "cell": [[5.524, 0.0, 0.0], [0.0, 5.524, 0.0], [0.0, 0.0, 7.657034]], "positions": [[1.2429, 1.5191, -0.191414], [4.0049, 1.2429, 0.191414], [1.5191, 4.2811, -0.191414], [4.2811, 4.0049, 0.191414], [0.276217, 0.0, 1.914259], [2.485783, 2.762, 1.914259], [1.2429, 1.5191, 4.019931], [4.0049, 1.2429, 3.637103], [1.5191, 4.2811, 4.019931], [4.2811, 4.0049, 3.637103], [-0.276217, 0.0, 5.742776], [3.038217, 2.762, 5.742776], [0.0, 0.0, 0.0], [2.762, 2.762, 0.0], [0.0, 0.0, 3.828517], [2.762, 2.762, 3.828517], [2.762, 0.0, 1.914259], [0.0, 2.762, 1.914259], [2.762, 0.0, 5.742776], [0.0, 2.762, 5.742776]]}, "structure_after_relaxing_A": {"symbols": ["O", "O", "O", "O", "O", "O", "O", "O", "O", "O", "O", "O", "Al", "Al", "Al", "Sc", "La", "La", "La", "La"], "cell": [[5.524, 0.0, 0.0], [0.0, 5.524, 0.0], [0.006828, 0.05521, 7.661596]], "positions": [[1.436899, 1.37551, 7.432902], [4.204449, 1.430508, 0.164171], [1.326379, 4.148702, 7.497425], [4.093929, 4.2037, 0.228694], [0.289424, 0.081759, 1.887525], [2.48357, 2.732942, 1.811436], [1.093432, 1.576587, 4.044787], [3.983291, 1.118242, 3.65869], [1.547537, 4.460969, 4.002906], [4.437396, 4.002623, 3.616809], [5.241404, -0.026548, 5.774071], [3.047258, 2.846269, 5.85016], [0.0, -0.0, 0.0], [2.762, 2.762, -0.0], [0.003414, 0.027605, 3.830798], [2.765414, 2.789605, 3.830798], [2.757638, -0.008678, 1.867897], [0.008068, 2.724718, 1.86314], [2.77319, 0.063889, 5.793699], [-0.00124, 2.854493, 5.798457]]}}], "superlattice": {"thicknesses_A": {"AgTaO₃": 21.7, "LaAl₀.₇₅Sc₀.₂₅O₃": 24.9}, "atoms_held": [1, 3, 6, 8, 11, 14, 17, 20, 23, 26, 29, 31, 34, 36, 39, 42, 45, 48, 51, 53, 56, 59, 63, 66, 70, 73, 76, 79, 82, 85, 89, 92, 95, 98, 102, 105, 108, 111, 115, 118], "structure_before_relaxing_A": {"symbols": ["O", "O", "O", "O", "O", "O", "O", "O", "O", "O", "O", "O", "O", "O", "O", "O", "O", "O", "O", "O", "O", "O", "O", "O", "O", "O", "O", "O", "O", "O", "O", "O", "O", "Ta", "Ta", "Ta", "Ta", "Ta", "Ta", "Ta", "Ta", "Ta", "Ta", "Ta", "Ag", "Ag", "Ag", "Ag", "Ag", "Ag", "Ag", "Ag", "Ag", "Ag", "Ag", "O", "O", "O", "O", "O", "O", "O", "O", "O", "O", "O", "O", "O", "O", "O", "O", "O", "O", "O", "O", "O", "O", "O", "O", "O", "O", "O", "O", "O", "O", "O", "O", "O", "O", "O", "O", "O", "O", "O", "Al", "Al", "Al", "Al", "Al", "Al", "Al", "Al", "Al", "Al", "Sc", "Sc", "Sc", "La", "La", "La", "La", "La", "La", "La", "La", "La", "La", "La", "La", "La"], "cell": [[5.524, 0.0, 0.0], [0.0, 5.524, 0.0], [0.022191, 0.556015, 46.592927]], "positions": [[1.200438, 2.138538, 46.39296], [1.178247, 1.719462, 7.688302], [1.178247, 1.856401, 15.576571], [3.940247, 1.316416, 8.088236], [3.940247, 1.453355, 15.976505], [1.605944, 4.900538, 46.39296], [1.583753, 4.481462, 7.688302], [1.583753, 4.618401, 15.576571], [4.345753, 4.078416, 8.088236], [4.345753, 4.215355, 15.976505], [0.27963, 0.034235, 1.972067], [0.27963, 0.171174, 9.860336], [0.27963, 0.308113, 17.748605], [2.48237, 2.796235, 1.972067], [2.48237, 2.933174, 9.860336], [2.48237, 3.070113, 17.748605], [1.583753, 1.247947, 4.144102], [1.583753, 1.384886, 12.032371], [1.583753, 1.521825, 19.92064], [4.345753, 1.650993, 3.744168], [4.345753, 1.787932, 11.632437], [4.345753, 1.924871, 19.520706], [1.178247, 4.009947, 4.144102], [1.178247, 4.146886, 12.032371], [1.178247, 4.283825, 19.92064], [3.940247, 4.412993, 3.744168], [3.940247, 4.549932, 11.632437], [3.940247, 4.686871, 19.520706], [5.24437, 0.102704, 5.916202], [5.24437, 0.239643, 13.804471], [3.04163, 2.864704, 5.916202], [3.04163, 3.001643, 13.804471], [3.04163, 3.138582, 21.69274], [0.0, -0.0, -0.0], [5.524, 0.136939, 7.888269], [5.524, 0.273878, 15.776538], [2.762, 2.898939, 7.888269], [2.762, 3.035878, 15.776538], [5.524, 0.06847, 3.944135], [5.524, 0.205409, 11.832404], [5.524, 0.342348, 19.720673], [2.762, 2.83047, 3.944135], [2.762, 2.967409, 11.832404], [2.762, 3.104348, 19.720673], [2.748372, 0.034235, 1.972067], [2.748372, 0.171174, 9.860336], [2.748372, 0.308113, 17.748605], [0.013628, 2.796235, 1.972067], [0.013628, 2.933174, 9.860336], [0.013628, 3.070113, 17.748605], [2.775628, 0.102704, 5.916202], [2.775628, 0.239643, 13.804471], [5.510372, 2.864704, 5.916202], [5.510372, 3.001643, 13.804471], [5.510372, 3.138582, 21.69274], [1.431778, 1.710684, 23.379445], [1.438606, 1.765894, 31.041041], [1.445434, 1.821104, 38.702637], [4.206156, 1.820892, 23.77231], [4.212984, 1.876102, 31.433906], [4.219812, 1.931312, 39.095502], [4.204449, 1.430508, 0.164171], [1.321258, 4.483877, 23.443968], [1.328086, 4.539087, 31.105564], [1.334914, 4.594296, 38.76716], [4.095636, 4.594085, 23.836833], [4.102464, 4.649295, 31.498429], [4.109292, 4.704505, 39.160025], [4.093929, 4.2037, 0.228694], [0.291131, 0.472144, 25.495664], [0.297959, 0.527354, 33.15726], [0.304787, 0.582564, 40.818856], [2.485277, 3.123326, 25.419575], [2.492105, 3.178536, 33.081171], [2.498933, 3.233746, 40.742767], [1.095139, 1.966971, 27.652926], [1.101967, 2.022181, 35.314522], [1.108795, 2.077392, 42.976118], [3.984998, 1.508626, 27.266829], [3.991826, 1.563836, 34.928425], [3.998654, 1.619046, 42.590021], [1.549244, 4.851354, 27.611045], [1.556072, 4.906564, 35.272641], [1.5629, 4.961774, 42.934237], [4.439103, 4.393008, 27.224948], [4.445931, 4.448218, 34.886544], [4.452759, 4.503428, 42.54814], [5.236283, 0.308627, 21.720614], [5.243111, 0.363837, 29.38221], [5.249939, 5.943046, 37.043806], [5.256767, 5.998257, 44.705402], [3.048965, 3.236654, 29.458299], [3.055793, 3.291864, 37.119895], [3.062621, 3.347074, 44.781491], [5.525707, 0.390384, 23.608139], [5.532535, 0.445595, 31.269735], [5.539363, 0.500805, 38.931331], [2.763707, 3.152384, 23.608139], [2.770535, 3.207594, 31.269735], [2.777363, 3.262804, 38.931331], [2.762, 2.762, -0.0], [5.529121, 0.417989, 27.438937], [5.535949, 0.4732, 35.100533], [5.542777, 0.52841, 42.762129], [2.767121, 3.17999, 27.438937], [2.773949, 3.2352, 35.100533], [2.780777, 3.29041, 42.762129], [2.759345, 0.381706, 25.476036], [2.766173, 0.436916, 33.137632], [2.773001, 0.492126, 40.799228], [5.533775, 3.115102, 25.471279], [0.016603, 3.170312, 33.132875], [0.023431, 3.225522, 40.794471], [2.768069, 0.399064, 21.740242], [2.774897, 0.454274, 29.401838], [2.781725, 0.509484, 37.063434], [2.788553, 0.564694, 44.72503], [5.524467, 3.244878, 29.406596], [5.531295, 3.300088, 37.068192], [5.538123, 3.355297, 44.729788]]}, "structure_after_relaxing_A": {"symbols": ["O", "O", "O", "O", "O", "O", "O", "O", "O", "O", "O", "O", "O", "O", "O", "O", "O", "O", "O", "O", "O", "O", "O", "O", "O", "O", "O", "O", "O", "O", "O", "O", "O", "Ta", "Ta", "Ta", "Ta", "Ta", "Ta", "Ta", "Ta", "Ta", "Ta", "Ta", "Ag", "Ag", "Ag", "Ag", "Ag", "Ag", "Ag", "Ag", "Ag", "Ag", "Ag", "O", "O", "O", "O", "O", "O", "O", "O", "O", "O", "O", "O", "O", "O", "O", "O", "O", "O", "O", "O", "O", "O", "O", "O", "O", "O", "O", "O", "O", "O", "O", "O", "O", "O", "O", "O", "O", "O", "O", "Al", "Al", "Al", "Al", "Al", "Al", "Al", "Al", "Al", "Al", "Sc", "Sc", "Sc", "La", "La", "La", "La", "La", "La", "La", "La", "La", "La", "La", "La", "La"], "cell": [[5.524, 0.0, 0.0], [0.0, 5.524, 0.0], [0.022191, 0.556015, 46.592927]], "positions": [[1.425141, 1.944575, 46.317012], [1.178247, 1.719462, 7.688302], [1.176469, 1.869474, 15.608874], [3.940247, 1.316416, 8.088236], [3.934977, 1.458494, 15.986901], [1.385907, 4.680852, 46.335355], [1.583753, 4.481462, 7.688302], [1.585839, 4.628617, 15.56782], [4.345753, 4.078416, 8.088236], [4.356431, 4.215352, 15.966095], [0.347853, 0.004871, 2.021622], [0.27963, 0.171174, 9.860336], [0.261642, 0.280527, 17.756612], [2.472162, 2.753981, 1.947635], [2.48237, 2.933174, 9.860336], [2.499092, 3.139467, 17.757511], [1.576295, 1.243907, 4.165464], [1.583753, 1.384886, 12.032371], [1.66019, 1.516438, 19.90989], [4.349919, 1.626697, 3.727371], [4.345753, 1.787932, 11.632437], [4.399369, 1.999052, 19.52492], [1.186419, 4.009305, 4.158501], [1.178247, 4.146886, 12.032371], [1.229587, 4.353496, 19.991441], [3.96224, 4.395609, 3.716966], [3.940247, 4.549932, 11.632437], [3.889003, 4.80771, 19.648443], [5.213321, 0.091468, 5.934079], [5.24437, 0.239643, 13.804471], [3.040507, 2.861183, 5.914672], [3.04163, 3.001643, 13.804471], [3.012379, 3.120381, 21.676268], [-0.01902, 0.020055, 0.158088], [5.524, 0.136939, 7.888269], [5.528396, 0.290344, 15.775873], [2.762, 2.898939, 7.888269], [2.774895, 3.056233, 15.773225], [5.533221, 0.075977, 4.018771], [5.524, 0.205409, 11.832404], [5.543608, 0.347188, 19.748875], [2.758271, 2.840169, 3.861983], [2.762, 2.967409, 11.832404], [2.800269, 3.106957, 19.733905], [2.802764, 0.089691, 1.938848], [2.748372, 0.171174, 9.860336], [2.743571, 0.316334, 17.727446], [0.00575, 2.822081, 1.930254], [0.013628, 2.933174, 9.860336], [0.044827, 3.096838, 17.756374], [2.75773, 0.101509, 5.914005], [2.775628, 0.239643, 13.804471], [5.485981, 2.855033, 5.909445], [5.510372, 3.001643, 13.804471], [5.534321, 3.120937, 21.924872], [1.457169, 1.688539, 23.471451], [1.438606, 1.765894, 31.041041], [1.444683, 1.823222, 38.711808], [4.128923, 1.73692, 23.780594], [4.212984, 1.876102, 31.433906], [4.218453, 1.934158, 39.101324], [4.161426, 1.448404, 0.128887], [1.390622, 4.534595, 23.43773], [1.328086, 4.539087, 31.105564], [1.334955, 4.597103, 38.768679], [4.099552, 4.583788, 23.758358], [4.102464, 4.649295, 31.498429], [4.109937, 4.708185, 39.16093], [4.083296, 4.188137, 0.158726], [0.255584, 0.421039, 25.492815], [0.297959, 0.527354, 33.15726], [0.303225, 0.578652, 40.814613], [2.512359, 3.177789, 25.407377], [2.492105, 3.178536, 33.081171], [2.496821, 3.247298, 40.745883], [1.088229, 1.961047, 27.607793], [1.101967, 2.022181, 35.314522], [1.105529, 2.084408, 42.966239], [3.970873, 1.483952, 27.275525], [3.991826, 1.563836, 34.928425], [4.000221, 1.63129, 42.57585], [1.556175, 4.848847, 27.624405], [1.556072, 4.906564, 35.272641], [1.557268, 4.973299, 42.940657], [4.458326, 4.361051, 27.227975], [4.445931, 4.448218, 34.886544], [4.449877, 4.515359, 42.552686], [5.314778, 0.452737, 21.676388], [5.247122, 0.36708, 29.381158], [5.249939, 5.943046, 37.043806], [5.259916, 6.03211, 44.676366], [3.046576, 3.228266, 29.455146], [3.055793, 3.291864, 37.119895], [3.063301, 3.330623, 44.795795], [5.538961, 0.386015, 23.620336], [5.532535, 0.445595, 31.269735], [5.539199, 0.502926, 38.9256], [2.762273, 3.119354, 23.578373], [2.770535, 3.207594, 31.269735], [2.775514, 3.267366, 38.931403], [2.746733, 2.789521, 0.096378], [5.523815, 0.403924, 27.431958], [5.535949, 0.4732, 35.100533], [5.543471, 0.539401, 42.724051], [2.770363, 3.168463, 27.427661], [2.773949, 3.2352, 35.100533], [2.776494, 3.302229, 42.772643], [2.750075, 0.352337, 25.503074], [2.766173, 0.436916, 33.137632], [2.773219, 0.500903, 40.789752], [5.534151, 3.111472, 25.391873], [0.016603, 3.170312, 33.132875], [0.021477, 3.235164, 40.787278], [2.777061, 0.330281, 21.932639], [2.776843, 0.450184, 29.403322], [2.781725, 0.509484, 37.063434], [2.777567, 0.589772, 44.719222], [5.528171, 3.240232, 29.379505], [5.531295, 3.300088, 37.068192], [5.518171, 3.366274, 44.717804]]}}, "run_times": ["r²SCAN relaxation of a strained layer in the DFT code, 4 runs (20 atoms): 31 to 68 s each on 16 vCPUs (AMD EPYC, Intel Xeon).", "r²SCAN bands and permittivity of a strained layer in the DFT code, 2 runs (20 atoms): 121 to 205 s each on 16 vCPUs (Intel Xeon).", "r²SCAN, HSE06, dielectric-dependent hybrid and spin–orbit levels of a strained layer in the DFT code, 2 runs (20 atoms): 78 to 240 s each on 16 vCPUs (AMD EPYC, Intel Xeon).", "r²SCAN relaxation of the superlattice (120 atoms): 278 s on 16 vCPUs (Intel Xeon)."]}